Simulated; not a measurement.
{"formula": "CaIrIn6", "space_group": "P4/mmm", "property": "optical response and colour of a metal", "method": {"name": "r²SCAN", "program": "dft", "known_error": "In our tests on 21 metals, its reflectance near 633 nm missed the measured one by 4 percentage points in the median, but by 19 to 28 in copper, TiN and AuAl₂, and in an earlier test by 38 in VN."}, "notes": ["The spectrum is that of independent particles, without local fields or spin–orbit coupling. The free electrons' damping isn't calculated, but taken as 0.1 eV. The transitions between bands are smeared by 0.1 eV, and their lifetimes, which would smooth peaks and dips, are left out.", "A reflectance is a flat surface's at normal incidence, and the colour is that of its mirror reflection in daylight. They and ε are means over polarisations. The film is free-standing and has that mean ε, and the sunlight is AM1.5G. The sphere is far smaller than the wavelength, and a value for a range is a mean over photon energy.", "The lowest plasmon is taken as the first energy at which ε₁ rises through zero with an ε₂ under 2, or under 5 if that zero is sharp. The strongest peak of energy loss can lie far higher. Over 8 eV ε₁ often grazes zero, so the plasmon can be many eV wide, and another zero could have counted. Its energy hasn't been tested against measurement."], "values": {"unscreened_plasma_energy_of_free_electrons_eV": 5.08, "polarisation_of_plasmon_and_onset": "none, as they are those of the mean ε", "lowest_plasmon_eV": 12.06, "interband_onset_eV": null, "reflectance_percent": {"450 nm": 62, "550 nm": 59, "633 nm": 55, "650 nm": 54}, "permittivity_at_633_nm": {"ε1": 3.2, "ε2": 24}, "interband_ε2": {"0.5 eV": 60, "0.75 eV": 35, "1 eV": 32, "1.25 eV": 24, "1.5 eV": 15, "2 eV": 25, "3 eV": 14, "5 eV": 5.5}, "colour_CIELAB": {"L*": 81, "a*": -1, "b*": -2, "C*": 3}, "sunlight_absorbed_by_an_opaque_piece_percent": 38, "daylight_through_a_10_nm_film_percent": 18, "width_of_hyperbolic_range_eV": 0.0, "absorption_of_a_small_sphere_in_water_um2_per_um3": {"400 to 700 nm": 13, "700 to 1350 nm": 6.4}, "mean_interband_ε2_from_800_to_2500_nm": 31}, "structure": {"cell": {"a": 4.544, "c": 9.731}, "sites": [["Ca", "1a", 0, 0, 0], ["Ir", "1b", 0, 0, 0.5], ["In", "2h", 0.5, 0.5, 0.1417], ["In", "4i", 0, 0.5, 0.3409]], "relaxed_in": "r²SCAN", "starting_structure": "a guess, made by putting other elements into a known structure and scaling its cell"}, "ground_state": {"method": "r²SCAN", "program": "dft", "energy_above_hull_meV_per_atom": 53, "magnetic_order": "none"}, "notes_on_the_results": {"notes": ["The mean ε₁ first rises through zero at 1.60 eV, but with an ε₂ of 16 that is too damped to count as a plasmon. The lowest zero that is sharp, or has little loss, is the plasmon at 12.06 eV.", "Up to 8 eV, the mean ε₂ of the transitions between bands has a local peak of 25 at 2.1 eV. It is already over 1 at 0.3 eV, the lowest energy that is looked at, so no onset is given. A clear window, in which it stays under 1 just above the plasmon, is looked for only where the plasmon lies under 5 eV.", "Between 0.5 and 5 eV, a small sphere of it in water absorbs with its most prominent peak at 1.55 eV, where its cross-section for each volume is 11 μm² per μm³ and ε is −2.2 + 14i. By 5 eV that cross-section has risen further, to 93. The sphere's plasmon needs ε₁ near −3.5 and a small ε₂.", "From 2.05 eV to 2.24 eV, ε₁ is negative for one polarisation and positive for another. But to count as hyperbolic it has to be larger in size than ε₂ in both, and no such range is 0.05 eV wide. Within that stretch it comes nearest at 2.12 eV, where ε is −2.8 + 25i across c and 2.9 + 25i along c."]}, "run_times": {"this_property": ["r²SCAN single point with independent-particle optics (8 atoms, 294 k-points, 147-point k-mesh for the optics, 120 bands, k·p interpolation between the k-points): 58 s on 4 vCPUs (AMD EPYC)."]}}